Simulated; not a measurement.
{"formula": "Pr2Al3Ge4", "space_group": "Cmce", "property": "plasma frequency and Fermi velocity", "method": {"name": "r²SCAN", "program": "Our DFT code and BoltzTraP2 26.3.1", "known_error": "In our tests on 28 metals, its plasma frequencies missed the measured ones by 13% in the median and were mostly too high, most of all in the magnets Fe and FeSn, at 1.7 and 2.6 times the measured."}, "notes": ["BoltzTraP2 interpolated the bands from 1717 irreducible k-points. The sums over the Fermi surface are at 300 K, without spin–orbit coupling. The plasma frequency is Drude's, unscreened. All electrons are taken to have one mean free path λ, which isn't calculated. Correlations that make electrons heavier are left out.", "The remaining notes are on the crystal's structure and ground state.", "Pr is calculated as trivalent, with its 4f electrons held in the core, so their moment and levels are left out. Its PAW file is pslibrary's, regenerated with an added f projector that was set by agreement with VASP."], "values": {"plasma_frequency_eV": 3.47, "rms_fermi_velocity_1e5_m_per_s": 6.29, "resistivity_times_mean_free_path_1e-16_ohm_m2": 29.0, "lowest_plasma_frequency_eV": 2.13, "highest_plasma_frequency_eV": 4.81, "resistivity_times_mean_free_path_along_best_axis_1e-16_ohm_m2": 18.8, "resistivity_times_mean_free_path_along_worst_axis_1e-16_ohm_m2": 54.2}, "structure": {"cell": {"a": 6.135, "b": 15.029, "c": 7.98}, "sites": [["Pr", "8f", 0, 0.114, 0.4176], ["Al", "4a", 0, 0, 0], ["Al", "8e", 0.25, 0.2844, 0.25], ["Ge", "8e", 0.25, 0.4521, 0.25], ["Ge", "8f", 0, 0.1874, 0.0532]], "relaxed_in": "r²SCAN", "starting_structure": "a calculated one from the Materials Project"}, "ground_state": {"method": "r²SCAN", "program": "our DFT code", "energy_above_hull_meV_per_atom": 58, "magnetic_order_without_4f_moments": "none"}, "notes_on_the_results": {"notes": ["The plasma frequency is 4.81 eV along a, 2.90 along c and 2.13 along b, with a root mean square of 3.47. On their own k-mesh, these sums have 0.24 states per eV and atom at the Fermi level.", "The resistivity times λ is 18.8 × 10⁻¹⁶ Ω m² along a, 31.5 along c and 54.2 along b, with a harmonic mean of 29.0."]}, "run_times": {"this_property": ["Our DFT code, r²SCAN single point with band energies, 10 runs (18 atoms, 120 k-points): from 14 s (bands at 50 k-points) to 82 s (bands at 858 k-points) on 16 vCPUs (AMD EPYC), summing to 6.7 min.", "BoltzTraP2, band interpolation and Boltzmann transport, 5 runs (18 atoms): from 3 s (7 bands, 50 irreducible k-points) to 21 s (8 bands, 1,717 irreducible k-points) on 4 vCPUs (AMD EPYC), summing to 38 s.", "Together these used 1.8 vCPU-hours."]}}